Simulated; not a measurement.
{"material": "amorphous Hf₈₇Y₁₃ oxide", "family": "amorphous high-κ oxides", "design": {"base": "Hf", "second": "Y", "second_percent": 13, "third": null, "third_percent": 0, "fourth": null, "fourth_percent": 0, "nitrogen": 0}, "nominal_atomic_percent": {"Hf": 29.64, "O": 65.93, "Y": 4.43}, "method": "The learned potential PET-MAD-S 1.6 cooled 6 melts of about 99 atoms (starting temperature 4300 to 4400 K) at 96 to 290 K/ps, with its pressure corrected to DFT's, to 45% of their starting temperature, and then to 300 K in a few ps. r²SCAN+rVV10 then relaxed each glass's atoms and volume at 0 K. Springs kept the hot anions from pairing. So fast a quench leaves more disorder than a real glass has, and the composition may really crystallise or unmix. VASP then calculated the cells in r²SCAN+rVV10 at one k-point, without spin. A cell counts as relaxed if no force is over 0.15 eV/Å. A learned potential proposes how the ions follow a strain or a field, and directions in which it slides are pinned. That can leave one cell's modulus a fifth too high. The moduli are Voigt's averages, an upper bound. Neighbours are counted within 1.32 times the cation's usual distance to its three nearest anions, and their means are over the cations. The mean bond length averages each kind of bond's median. The formation energy is from the elements' crystals and molecules, whose runs had their own cutoff and k-meshes, with no correction. The electrons' responses are plain r²SCAN's. The spectrum is of independent electrons on a finer mesh, with the empty bands raised by HSE06's shift. Tauc's line is fitted where α is 30,000 to 200,000 per cm, and no gap is given where it ends well below the cells' lowest transitions. The index is at 633 nm, from ε∞ in a finite field, with that spectrum's dispersion.", "check_against_measurements": {"summary": "Against measurements on dense films and bulk glasses of oxides and oxynitrides, this method's mean error, and its root-mean-square error in a change, were: density 1% low and 5% (45 cases); Young's modulus 18% low and 21% (29 cases); index 1% high and 3% (34 cases); dielectric constant κ 3% low and 37% (76 cases); Tauc gap 13% low and 23% (31 cases, and 1 with no value). Over amorphous materials of all sorts, they were 1% high and 2% for 50 bond lengths, and 1% high and 13% for 53 coordination numbers. No formation energy or thermal conductivity was compared.", "properties": {"density": {"bar": "met", "least_change_taken_as_resolved": "12%"}, "Young's modulus": {"bar": "missed, with an error in a change of 21% (23% among films), against a bar of 11% and 64% for predicting no change", "least_change_taken_as_resolved": "26%"}, "refractive index": {"bar": "missed, with an error in a change of 4.1% among films, against a bar of 3.5% and 19% for predicting no change", "least_change_taken_as_resolved": "7%"}, "dielectric constant κ": {"bar": "missed, with an error in a change of 37% (45% among films), against a bar of 15% and 90% for predicting no change", "least_change_taken_as_resolved": "57%"}, "Tauc gap": {"bar": "missed, with an error in a change of 23%, against a bar of 9% and 39% for predicting no change", "least_change_taken_as_resolved": "26%"}, "mean bond length": {"bar": "missed, with an error in a change of 2.7% among films, against a bar of 2% and 22% for predicting no change", "least_change_taken_as_resolved": "4%"}, "mean coordination number": {"bar": "missed, with an error in a change of 13% (15% among films), against a bar of 10% and 69% for predicting no change", "least_change_taken_as_resolved": "17%"}}}, "density_g_per_cm3": {"mean": 9.056, "standard_error": 0.097, "cells": 6}, "youngs_modulus_gpa": {"mean": 157.833, "standard_error": 3.012, "cells": 5}, "refractive_index": {"mean": 2.095, "standard_error": 0.012, "cells": 4}, "static_dielectric_constant": {"mean": 19.833, "standard_error": 1.154, "cells": 4}, "tauc_gap_ev": {"mean": 5.485, "standard_error": 0.032, "cells": 4}, "mean_coordination": {"mean": 6.527, "standard_error": 0.064, "cells": 6}, "mean_bond_length_angstrom": {"mean": 2.136, "standard_error": 0.004, "cells": 6}, "formation_energy_ev_per_atom": {"mean": -3.758, "standard_error": 0.008, "cells": 6}, "reuss_lower_bound_on_youngs_modulus_gpa": 152.334, "neighbours": {"Hf": {"O": {"number": 6.469, "median_distance_angstrom": 2.109}}, "O": {"Hf": {"number": 2.913, "median_distance_angstrom": 2.109}, "Y": {"number": 0.458, "median_distance_angstrom": 2.301}}, "Y": {"O": {"number": 6.923, "median_distance_angstrom": 2.301}}}, "spectrum": {"note": "Near and below the gap it includes the defect states that so fast a quench leaves.", "photon_energy_ev": [4.5, 5.0, 5.5, 6.0, 6.5, 7.0, 7.5, 8.0, 8.5], "epsilon_2": [0.0, 0.0, 0.038, 0.385, 1.377, 2.842, 4.266, 5.181, 5.498]}, "notes_on_the_results": {"remarks": ["2 of the 6 melts showed Bragg peaks at first, and ended amorphous only when cooled again, faster.", "Cell 3 gave no elastic constants. They came out unstable, which this method's noise can cause.", "HSE06's highest filled and lowest empty levels at Γ, which may be a defect's, lie 5.31, 5.28, 5.53, 5.33 eV apart in the cells. It puts the six levels on each side of the gap 1.11 eV further apart, on average, than r²SCAN does.", "Tauc's line is fitted to the cells' mean r²SCAN spectrum of independent electrons, raised by that much, where α is 30,000 to 200,000 cm⁻¹. α first reaches 10,000 cm⁻¹ at 5.70 eV and 100,000 cm⁻¹ at 6.30 eV.", "The cells' own indices are 2.082, 2.078, 2.131, 2.089, and those cells' mean density is 9.093 g/cm³."]}, "run_times": ["melt and quench on the learned potential PET-MAD-S 1.6, 4 runs (97 to 100 atoms): 3,780 to 7,882 s each on 4 vCPUs (AMD EPYC, Intel Xeon).", "r²SCAN+rVV10 relaxation in VASP, 6 runs (97 to 102 atoms): 290 to 1,684 s each on 16 vCPUs (AMD EPYC, Intel Xeon).", "r²SCAN response to a field in VASP, 4 runs (97 to 102 atoms): 911 to 2,289 s each on 16 vCPUs (AMD EPYC).", "r²SCAN+rVV10 force constants in VASP, 4 runs (97 to 102 atoms): 528 to 783 s each on 16 vCPUs (AMD EPYC, Intel Xeon).", "r²SCAN+rVV10 elastic constants in VASP, 5 runs (97 to 102 atoms): 756 to 1,133 s each on 16 vCPUs (AMD EPYC).", "HSE06 levels in VASP, 4 runs (97 to 102 atoms): 254 to 394 s each on 16 vCPUs (AMD EPYC, Intel Xeon).", "r²SCAN optical spectrum in VASP, 4 runs (97 to 102 atoms): 662 to 946 s each on 16 vCPUs (AMD EPYC, Intel Xeon).", "melt and quench on the learned potential PET-MAD-S 1.6 (with VASP's single points, to correct its pressure), 2 runs (97 to 102 atoms): 3,933 to 6,310 s each on 4 vCPUs (Intel Xeon).", "r²SCAN+rVV10 elastic constants in VASP, with no result: 976 s on 16 vCPUs (AMD EPYC)."]}